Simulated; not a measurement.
{"formula": "ScFeAl", "space_group": "Imma", "property": "Bader charges", "method": {"name": "r²SCAN, with Bader's analysis of the density", "program": "our DFT code", "known_error": "In our tests on over 100 crystals, our DFT code's and VASP's mean charges of an element differed by 0.01 e in the median, and by about 0.3 e at most, in perchlorates, where our DFT code's match a calculation with all the electrons."}, "notes": ["A Bader charge is not an oxidation state: in a salt it's usually smaller, and in an alloy it also counts how the atoms share the space.", "Our own script averages the atoms' charges, and gives any maximum of the density on a bond between two like atoms of a non-metal or metalloid to those atoms.", "Electrons between the atoms, as in an electride, count as an atom's unless the density has a maximum there.", "The remaining notes are on the crystal's structure and ground state.", "r²SCAN puts the magnetic metals Cr, Fe and Co too low in energy beside many of their compounds, so one that has been made can seem unstable, most of all where that element is among its competing phases.", "r²SCAN can give a metal moments that are too large, or that the real one lacks, and can choose the wrong order."], "structure": {"cell": {"a": 5.131, "b": 5.237, "c": 7.237}, "sites": [["Sc", "4e", 0, 0.25, 0.6168], ["Fe", "4c", 0.25, 0.25, 0.25], ["Al", "4a", 0, 0, 0]], "relaxed_in": "r²SCAN", "starting_structure": "a calculated one from the Alexandria database"}, "values": {"mean_charges_e": {"Sc": 1.44, "Fe": -1.4, "Al": -0.04}, "mean_basin_volumes_Å3": {"Sc": 11.8, "Fe": 20.7, "Al": 16.1}}, "ground_state": {"method": "r²SCAN", "program": "our DFT code", "energy_above_hull_meV_per_atom": 4, "magnetic_order": "ferromagnetic"}, "run_times": {"this_property": ["Our DFT code, r²SCAN single point with Bader charges (6 atoms, 1,024 k-points, spin-polarised): 19 s on 16 vCPUs (AMD EPYC)."]}}